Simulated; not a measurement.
{"formula": "CaFe2(HPO4)(PO4)2", "space_group": "P2_1/c", "property": "relaxed structure and formation energy", "method": {"name": "r²SCAN+U (U = 2.5 eV on Fe)", "program": "dft", "known_error": "On oxides and halides with a U in our tests, it missed measured formation enthalpies by 0.03 eV per atom and volumes by 1% on average. Its competing phases and elements may have used any of our builds. Put on one zero, their energies agreed within 0.13 meV per atom in nine of ten, but about one magnetic run in fifty ended in another state."}, "notes": ["The hull is built from a list of measured and predicted phases of these elements, in the same method. Most of those were relaxed by a learned potential and then loosely by DFT, which in a few left the potential's cell as it was.", "The energies of the metals with a U, and of O₂, F₂ and Cl₂, each have a shift that is fitted to measured formation enthalpies.", "A label such as Fe1 counts that element's sites, in the structure's order.", "Our list of phases has no other structure of this formula, so none was compared.", "Its gap is called direct or indirect in the zone of the magnetic cell, which is twice as large as the crystal's primitive cell and folds its bands.", "In our tests on oxides, the gap in r²SCAN with a U missed measured ones by 0.5 eV on average, and was about as often too wide as too narrow.", "r²SCAN+U can choose the wrong magnetic order, or give one to a crystal that really has none."], "values": {"formation_energy_eV_per_atom": -2.384, "energy_above_hull_meV_per_atom": 0, "band_gap_eV": 2.26, "gap_is_direct": true, "least_direct_gap_eV": 2.26, "density_g_per_cm3": 3.52, "volume_Å3_per_atom": 10.87, "magnetic_order": "antiferromagnetic", "kind_of_order_is_decided_in_this_method": true, "net_moment_μB_per_formula_unit": 0.0, "dimensions_of_bonding": 3, "is_polar": false, "nearest_neighbours_Å": {"H–O": 0.98, "P–O": 1.5, "Fe–O": 1.92, "Ca–O": 2.38}, "neighbours": {"Ca": "9 O (8 at 2.38 to 2.67 and 1 at 3.02 Å) [1 more O at 3.57 Å]", "Fe1 and Fe2": "6 O at 1.92 to 2.28 Å [FeO₆ octahedron, uneven bonds, angles 78 to 109°]", "H": "1 O at 0.98 Å, facing 1 O at 1.83 Å (O–H···O 148°)", "P1, P2 and P3": "4 O at 1.50 to 1.59 Å", "O1": "1 P at 1.53 Å, 1 Fe at 1.98 Å (P–O–Fe 134°) and 1 Ca at 3.02 Å", "O2, O6, O7 and O8": "1 P at 1.52 to 1.54 Å, 1 Fe at 1.97 to 2.04 Å (P–O–Fe 128 to 153°) and 1 Ca at 2.44 to 2.67 Å", "O3": "1 P at 1.52 Å and 2 Ca at 2.38 and 2.39 Å", "O4, O5 and O11": "1 P at 1.50 to 1.54 Å and 1 Fe at 1.92 to 1.95 Å (P–O–Fe 146 to 158°)", "O9": "1 P at 1.57 Å and 2 Fe at 2.04 and 2.22 Å", "O10": "1 P at 1.57 Å, 2 Fe at 2.07 and 2.28 Å and 1 Ca at 2.58 Å", "O12": "1 H at 0.98 Å, 1 P at 1.59 Å and 1 Ca at 2.41 Å"}, "shortest_distances_of_other_pairs_Å": {"Ca–P": 3.04, "Fe–Fe": 3.34, "Ca–Fe": 3.6, "Ca–Ca": 3.75}, "lowest_mixture_of_other_formulas": [{"formula": "Fe4(PO4)3(OH)3", "space_group": "C2/c", "share_of_atoms": 0.439, "formation_energy_eV_per_atom": -1.977, "structure_is_from": "the Materials Project"}, {"formula": "CaFe2(P2O7)2", "space_group": "P-1", "share_of_atoms": 0.368, "formation_energy_eV_per_atom": -2.476, "structure_is_by_analogy": true}, {"formula": "Ca2P2O7", "space_group": "P4_1", "share_of_atoms": 0.193, "formation_energy_eV_per_atom": -3.098}], "energy_above_that_mixture_meV_per_atom": -6}, "structure": {"cell": {"a": 6.383, "b": 19.835, "c": 9.01, "beta": 133.58}, "sites": [["Ca", "4e", 0.201, 0.0799, 0.0569], ["Fe", "4e", 0.3131, 0.0983, 0.718], ["Fe", "4e", 0.3429, 0.7109, 0.4019], ["H", "4e", 0.3345, 0.0587, 0.4066], ["P", "4e", 0.1394, 0.2469, 0.0861], ["P", "4e", 0.1723, 0.5505, 0.2871], ["P", "4e", 0.3032, 0.6222, 0.8852], ["O", "4e", 0.0049, 0.7007, 0.3698], ["O", "4e", 0.0037, 0.1064, 0.7167], ["O", "4e", 0.045, 0.5222, 0.3673], ["O", "4e", 0.0774, 0.0795, 0.4278], ["O", "4e", 0.0891, 0.7128, 0.109], ["O", "4e", 0.3119, 0.1993, 0.0684], ["O", "4e", 0.3309, 0.6002, 0.736], ["O", "4e", 0.3494, 0.4997, 0.2819], ["O", "4e", 0.3497, 0.2002, 0.7608], ["O", "4e", 0.3969, 0.6072, 0.4362], ["O", "4e", 0.3975, 0.6934, 0.9583], ["O", "4e", 0.5047, 0.5735, 0.0786]], "relaxed_in": "r²SCAN+U (U = 2.5 eV on Fe)", "before_relaxation": {"source": "a calculated one from the Materials Project", "space_group": "P2_1/c", "cell": {"a": 6.456, "b": 20.047, "c": 9.133, "beta": 133.69}, "sites": [["Ca", "4e", 0.2042, 0.0801, 0.056], ["Fe", "4e", 0.3127, 0.0981, 0.7182], ["Fe", "4e", 0.3384, 0.7119, 0.3997], ["H", "4e", 0.3436, 0.0532, 0.3949], ["P", "4e", 0.1441, 0.2465, 0.0882], ["P", "4e", 0.1687, 0.5515, 0.2837], ["P", "4e", 0.3017, 0.6214, 0.8839], ["O", "4e", 0.0025, 0.7012, 0.3688], ["O", "4e", 0.0088, 0.1077, 0.7234], ["O", "4e", 0.0313, 0.5233, 0.3563], ["O", "4e", 0.0712, 0.0811, 0.4302], ["O", "4e", 0.0847, 0.7146, 0.1092], ["O", "4e", 0.319, 0.1988, 0.0739], ["O", "4e", 0.3323, 0.5986, 0.7379], ["O", "4e", 0.3489, 0.5001, 0.2837], ["O", "4e", 0.3513, 0.2001, 0.7607], ["O", "4e", 0.393, 0.6077, 0.4357], ["O", "4e", 0.4001, 0.6924, 0.9592], ["O", "4e", 0.4902, 0.5725, 0.0769]]}}, "notes_on_the_results": {"notes": ["DFT reaches this structure both by itself and after a learned potential has taken the relaxation's first steps. No distortion of lower symmetry was looked for, except any that an order of spins or orbitals brings, so the crystal may be unstable against one.", "Through its 9 O, Ca shares edges with 1 Ca, 2 Fe and 3 P, and corners with 3 Fe and 3 P. Through its 6 O, Fe1 shares edges with 1 Ca and 1 Fe, and corners with 2 Ca and 6 P. Through its 6 O, Fe2 shares edges with 1 Ca and 1 Fe, and corners with 1 Ca and 6 P. Through its 4 O, P1 shares an edge with 1 Ca, and corners with 5 Fe. Through its 4 O, P2 shares an edge with 1 Ca, and corners with 2 Ca and 4 Fe. Through its 4 O, P3 shares an edge with 1 Ca, and corners with 1 Ca and 3 Fe.", "The formation energy is relative to fcc Ca, Fe's fitted energy, H₂ molecules, black P (measured enthalpies usually start from red P or else from white P, which lies higher) and O₂'s fitted energy.", "The relaxed crystal is itself among the listed phases, one from the Materials Project, and the Materials Project or the COD lists a sample in its space group.", "Occupations of the d shells' natural orbitals, out of 1 for each spin, with U = 2.5 eV on Fe: Fe1, majority 1.00, 0.99 × 4 and minority 0.23, 0.20, 0.11, 0.09, 0.07; Fe2, majority 1.00 × 2, 0.99 × 3 and minority 0.23, 0.21, 0.10, 0.08, 0.07."]}, "run_times": {"relaxation_and_ground_state": ["The learned potential PET-OMat, first guess at the structure, which DFT may not use (76 atoms): 22 s on 4 vCPUs (AMD EPYC).", "r²SCAN+U single point, 51 runs: from 19 s (76 atoms, 12 k-points, spin-polarised, light settings) to 3.1 min (152 atoms, 24 k-points, spin-polarised) on 16 vCPUs, summing to 48 min.", "r²SCAN+U relaxation, 2 runs (76 atoms, spin-polarised): 34 s (9 k-points, 7 steps) and 1.7 min (12 k-points, 8 steps) on 16 vCPUs.", "r²SCAN+U single point with band energies, 2 runs (152 atoms, 24 k-points, spin-polarised): 93 s (bands at 6 k-points) and 4.9 min (bands at 30 k-points) on 16 vCPUs.", "Together these used 15 vCPU-hours."]}}